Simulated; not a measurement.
{"formula": "Hf2RhIr", "space_group": "Pmmn", "property": "Mössbauer parameters", "of": {"nucleus": "193Ir"}, "method": {"name": "r²SCAN", "program": "dft", "known_error": "These runs use's own PAW data, which differ from the ground state's."}, "notes": ["Spin–orbit coupling is left out, which can move the gradients at and beside Hf and Ir. In our tests it moved some heavy elements' by next to nothing, and Bi's in Bi₂Se₃ by over half."], "caution": "The crystal's structure or ground state is in some doubt; see the notes after the results.", "values": {"sites": {"Ir": {"isomer_shift_mm_per_s": 1.72, "quadrupole_splitting_mm_per_s": 0.57, "Vzz_1e21_V_per_m2": 3.66, "asymmetry": 0.2, "Vzz_axis": "along a"}}}, "structure": {"origin_choice": 2, "cell": {"a": 4.632, "b": 6.162, "c": 4.856}, "sites": [["Hf", "4e", 0.25, 0.5017, 0.235], ["Rh", "2a", 0.25, 0.25, 0.6992], ["Ir", "2b", 0.25, 0.75, 0.726]], "relaxed_in": "r²SCAN", "starting_structure": "a calculated one from the Open Quantum Materials Database"}, "ground_state": {"method": "r²SCAN", "program": "dft", "energy_above_hull_meV_per_atom": 75, "magnetic_order": "none"}, "notes_on_the_results": {"notes": ["The parameters are for atoms at rest. Velocities are for the γ ray of 73 keV. The splitting has the sign of eQVzz, for the ground level's tabulated quadrupole moment Q of +751 mb (Stone, IAEA, INDC(NDS)-0833, 2021).", "By Löwdin's projections in the DFT code, Ir's d orbitals hold 7.97 electrons, and dxy + dx²−y² − (dxz + dyz)/2 − dz² is −0.01, with z along the axis of Vzz. These counts move charge from anions to cations, so they compare only between sites with like neighbours, and to about 0.03 electron. A positive imbalance makes Vzz more positive, but uneven p orbitals, which aren't counted, often outweigh it.", "The isomer shift is against Ir metal, from the density at the nucleus by a straight line that is fitted to the measured shifts of 7 sites. So few sites make the known error itself unsure, and five of them are complex ions, which we calculated in salts of our own choice.", "The remaining notes are on the crystal's structure and ground state.", "The crystal lies 75 meV per atom above another structure of this formula, one from OQMD in space group Cmcm."]}, "run_times": {"this_property": ["r²SCAN single point with electric field gradients (8 atoms, 2,808 k-points): 45 s on 16 vCPUs (Intel Xeon).", "r²SCAN single point with electric field gradients on a coarser k-mesh as a check (8 atoms, 1,386 k-points): 1.8 min on 4 vCPUs (Intel Xeon).", "r²SCAN single point (8 atoms, 630 k-points): 66 s on 4 vCPUs (Intel Xeon).", "Together these used 24 vCPU-minutes."]}}